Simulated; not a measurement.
{"formula": "Tl2NpW3O12", "space_group": "R-3m", "property": "effective masses", "method": {"name": "r²SCAN without spin–orbit coupling or phonons, as the bare bands' conductivity masses, averaged over each edge's carriers at 300 K", "program": "The DFT code and BoltzTraP2 26.3.1"}, "notes": ["A carrier's mass is the harmonic mean over directions.", "The distance to the next band is the least at one k-point, among the states within 0.1 eV of the edge.", "A density-of-states mass is that of one band with both spins which would hold as many carriers.", "The moments are held in their order, which a real crystal may have lost at 300 K. Another order, even of nearly the same energy, can halve or double a heavy mass.", "In reality an actinide's 5f bands are much changed by spin–orbit coupling and by correlation, which are left out, so the figures for any edge that is made of them are only a rough guide.", "Coordinates of k are in the reciprocal axes of the conventional cell.", "The remaining notes are on the crystal's structure and ground state.", "A partly filled 5f shell has several states in r²SCAN, and a calculation can end in one that is up to 0.1 eV per atom above the lowest, with another gap and another ranking of the magnetic orders.", "The ground state's moments on neptunium are the spins alone, without the orbital moments that spin–orbit coupling brings. The real moments on neptunium, and their order, may be quite different, or they may vanish.", "r²SCAN puts the filled 5f levels of neptunium too high and the empty ones too low, so the real gap may be much wider than r²SCAN's, as it was by 1.5 to 2 eV in our tests of three dioxides.", "With spin–orbit coupling a gap in r²SCAN is usually too narrow, so it needn't be nearer the real one than the gap without.", "r²SCAN can choose the wrong magnetic order, or give one to a crystal that really has none."], "caution": "Some of these results are doubtful; see the notes after them.", "values": {"electron_mass_mₑ": 1.1, "electron_masses_by_direction_mₑ": {"in the ab plane": 1.4, "along c": 0.8}, "electron_density_of_states_mass_mₑ": 1.2, "effective_density_of_conduction_states_at_300_K_per_cm3": 3.2e+19, "conduction_bottom_at": "zone-boundary point k = (0, 0, 1.5)", "distance_to_the_next_conduction_band_of_its_spin_eV": 0.0, "distance_to_the_conduction_bottom_of_the_other_spin_eV": 0.31, "hole_mass_mₑ": 6.5, "hole_masses_by_direction_mₑ": {"in the ab plane": 15, "along c": 3.1}, "hole_density_of_states_mass_mₑ": 4.4, "effective_density_of_valence_states_at_300_K_per_cm3": 2.3e+20, "valence_top_at": "Γ", "distance_to_the_next_valence_band_of_its_spin_eV": 0.0, "distance_to_the_valence_top_of_the_other_spin_eV": 1.46}, "structure": {"cell": {"a": 7.365, "c": 18.899}, "sites": [["Tl", "6c", 0, 0, 0.3365], ["Np", "3a", 0, 0, 0], ["W", "9d", 0.5, 0, 0.5], ["O", "18h", 0.1201, 0.8799, 0.1787], ["O", "18h", 0.143, 0.857, 0.9324]], "relaxed_in": "r²SCAN", "starting_structure": "a calculated one from the Alexandria database"}, "ground_state": {"method": "r²SCAN", "program": "dft", "energy_above_hull_meV_per_atom": 52, "magnetic_order": "ferromagnetic", "kind_of_order_is_decided_in_this_method": false}, "notes_on_the_results": {"notes": ["Two bands of one spin meet at the conduction bottom, to within 5 meV.", "The gap of these bands, 0.71 eV, is well under HSE06's, 2.25, so their edges may be other states than the real ones, or have other shapes.", "The remaining notes are on the crystal's structure and ground state.", "The magnetic order is undecided, since the orders that were compared may have ended in different structures or states."], "on_the_method": {"known_error": "We have no test on magnets or on bands as narrow as its holes', whose masses depend strongly on the functional, and whose real carriers often hop as small polarons."}}, "run_times": {"this_property": ["r²SCAN single point with band energies, 5 runs (18 atoms, 5×5×5 k-mesh, spin-polarised): from 4.4 min (bands at 57 k-points) to 7.5 min (bands at 320 k-points) on 16 vCPUs (Intel Xeon), summing to 31 min.", "BoltzTraP2, band interpolation and Boltzmann transport (18 atoms, 7 bands, 570 irreducible k-points): 6 s on 4 vCPUs (Intel Xeon).", "Together these used 8.3 vCPU-hours."]}}